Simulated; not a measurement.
{"formula": "FeCoRh4Ga2", "space_group": "P4/mmm", "property": "Bader charges", "method": {"name": "r²SCAN, with Bader's analysis of the density", "program": "our DFT code", "known_error": "In our tests on over 100 crystals, our DFT code's and VASP's mean charges of an element differed by 0.01 e in the median, and by about 0.3 e at most, in perchlorates, where our DFT code's match a calculation with all the electrons."}, "notes": ["A Bader charge is not an oxidation state: in a salt it's usually smaller, and in an alloy it also counts how the atoms share the space.", "Our own script averages the atoms' charges, and gives any maximum of the density on a bond between two like atoms of a non-metal or metalloid to those atoms.", "Electrons between the atoms, as in an electride, count as an atom's unless the density has a maximum there.", "The remaining notes are on the crystal's structure and ground state.", "r²SCAN can give a metal moments that are too large, or that the real one lacks, and can choose the wrong order."], "structure": {"cell": {"a": 4.216, "c": 5.958}, "sites": [["Fe", "1a", 0, 0, 0], ["Co", "1d", 0.5, 0.5, 0.5], ["Rh", "4i", 0, 0.5, 0.2486], ["Ga", "1b", 0, 0, 0.5], ["Ga", "1c", 0.5, 0.5, 0]], "relaxed_in": "r²SCAN", "starting_structure": "a calculated one from the Open Quantum Materials Database"}, "values": {"mean_charges_e": {"Fe": 0.76, "Co": 0.43, "Rh": -0.6, "Ga": 0.6}, "mean_basin_volumes_Å3": {"Fe": 9.8, "Co": 10.4, "Rh": 16.0, "Ga": 10.8}}, "ground_state": {"method": "r²SCAN", "program": "our DFT code", "energy_above_hull_meV_per_atom": 0, "magnetic_order": "ferromagnetic"}, "run_times": {"this_property": ["Our DFT code, r²SCAN single point with Bader charges (8 atoms, 810 k-points, spin-polarised): 63 s on 4 vCPUs (AMD EPYC)."]}}